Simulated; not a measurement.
{"formula": "SnSbSe", "space_group": "R-3m", "property": "refractive index and optical absorption", "method": {"name": "r²SCAN with spin–orbit coupling, by independent particles, with the shift that would give HSE06's gap without the coupling, and without excitons, local fields or phonons", "program": "dft"}, "notes": ["Optical spectrum by independent particles, in the DFT code with r²SCAN and spin–orbit coupling, on the structure that r²SCAN+rVV10 relaxed, without excitons, local fields or phonons. Each transition is smeared by 0.1 eV, which limits how well an onset is placed.", "The remaining notes are on the crystal's structure and ground state.", "The ground state's two gaps alone don't show whether spin–orbit coupling has inverted the bands."], "caution": "Some of these results are doubtful; see the notes after them.", "values": {"refractive_index_at_589_nm": null, "onset_of_direct_absorption_at_1_per_μm_eV": null}, "structure": {"cell": {"a": 4.16, "c": 35.794}, "sites": [["Sn", "6c", 0, 0, 0.0863], ["Sb", "6c", 0, 0, 0.3555], ["Se", "6c", 0, 0, 0.2092]], "relaxed_in": "r²SCAN+rVV10", "starting_structure": "a calculated one from the Alexandria database"}, "ground_state": {"method": "r²SCAN+rVV10", "program": "dft", "energy_above_hull_meV_per_atom": 57, "magnetic_order": "none"}, "notes_on_the_results": {"notes": ["Since the unshifted direct gap with the coupling is so narrow, none of the figures in these notes is given as a value.", "Every transition is moved up by 0.05 eV, which without the coupling would make the least direct gap 0.22 eV, as in HSE06. The coupling narrows r²SCAN's least direct gap by 0.12 eV, to 0.06 eV, which the shift makes 0.10 eV. The band gap is taken as 0.10 eV too, since the change in r²SCAN's would leave the one in HSE06 at 0.13 eV, above that direct gap.", "Averaged over polarisations, absorption reaches 1 per μm (10⁴ cm⁻¹) at 0.28 eV, which is 0.18 eV above the band gap of 0.10 eV, and 10 per μm at 0.90 eV. At 589 nm (2.10 eV) it is 62 per μm.", "Some polarisation reaches 1 per μm at 0.26 eV, and at 0.36 eV all of them do, a spread of 0.10 eV. By axis, it is first reached at 0.26 eV across c and 0.36 eV along c.", "Up to 7 eV, the mean ε₂, smoothed by 0.1 eV, has peaks of 28 at 2.4 eV, 21 at 3.3 eV and 5.6 at 6.4 eV.", "With the ions held, the mean permittivity is 30.99 in the static limit, for a long-wave index of 5.57 and a birefringence of 1.099. At 589 nm the mean refractive index is 4.59 (4.80 across c and 4.20 along c), with a birefringence of 0.601. That photon's energy lies above the direct gap, so the index there is the real part of a complex one, and can change fast with the wavelength. The mean index doesn't rise from 656 nm to 486, where it is 5.02 and 3.62, so it has no Abbe number.", "Sunlight (AM1.5G) offers 69.0 mA/cm² above the band gap of 0.10 eV, of which a film 500 nm thick on a mirror, with no reflection at its front, absorbs 68.4. With only the radiative loss of a perfect absorber with that gap, the film's efficiency would be 0.2%.", "Without the coupling, by the same functional and shift, absorption would reach 1 per μm at 0.40 eV, which is 0.18 eV above its band gap of 0.22 eV; at 589 nm the absorption would be 62 per μm and the index 4.67; the film's efficiency would be 2.0%.", "Local fields would lower the index and the absorption most for light polarised perpendicular to its layers. With the coupling the unshifted direct gap is under 0.15 eV. In this sum one k-point at so narrow a gap stands for its whole cell of the mesh, or is missed, so the absorption near the edge and the permittivity can be out several times over.", "The remaining notes are on the crystal's structure and ground state.", "In r²SCAN+rVV10, a gap as narrow as this crystal's is often half the real one, or less."], "on_the_method": {"known_error": "Our tests don't cover a spectrum that fails its checks."}}, "run_times": {"this_property": ["r²SCAN single point, 2 runs (6 atoms): 7 s (64 k-points) and 8 s (338 k-points) on 4 vCPUs (AMD EPYC).", "r²SCAN single point with band energies, 3 runs (6 atoms, 128 k-points): from 6 s (bands at 15 k-points) to 10 s (bands at 89 k-points) on 4 vCPUs (AMD EPYC), summing to 23 s.", "HSE06 single point with band energies, 3 runs (6 atoms, 100 k-points): from 27 s (bands at 3 k-points) to 36 s (bands at 4 k-points) on 16 vCPUs (AMD EPYC), summing to 97 s.", "r²SCAN+SOC single point with band energies (6 atoms, 100 k-points, with a search for the band edges over many further k-points): 13 s on 16 vCPUs (AMD EPYC).", "r²SCAN+SOC ground state and band symmetries (6 atoms, 6×6×6 k-mesh): 24 s on 16 vCPUs (AMD EPYC).", "r²SCAN+SOC single point with independent-particle optics (6 atoms, 392 k-points, 10,584-point k-mesh for the optics, 154 bands): 7.8 min on 16 vCPUs (AMD EPYC).", "r²SCAN single point with independent-particle optics (6 atoms, 392 k-points, 10,584-point k-mesh for the optics, 77 bands): 52 s on 16 vCPUs (AMD EPYC).", "r²SCAN single point with independent-particle optics (6 atoms, 196 k-points, 77 bands, k·p interpolation between the k-points): 24 s on 4 vCPUs (AMD EPYC).", "Together these used 3.0 vCPU-hours."]}}